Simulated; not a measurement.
{"formula": "Sc2In3Al", "space_group": "Cmmm", "property": "electric field gradients and quadrupole couplings", "method": {"name": "r²SCAN", "program": "dft", "known_error": "In our tests on 74 crystals, 83 quadrupole couplings of various elements lay typically 10% from the measured ones, and within 25% four times in five, though small ones can be far off."}, "notes": ["The gradients are for atoms at rest. Vzz is the tensor's principal value of largest size. A coupling is the size of eQVzz/h, for the isotope's tabulated quadrupole moment Q (Stone, IAEA, INDC(NDS)-0833, 2021). A site's number counts its element's sites in the structure's order.", "Spin–orbit coupling is left out, which can move the gradients at and beside In. In our tests it moved some heavy elements' by next to nothing, and Bi's in Bi₂Se₃ by over half.", "At Sc, In1 and In2, a coarser mesh of k-points may change the gradient by up to a quarter, or by 0.04 × 10²¹ V/m² where it is small."], "caution": "Some of these results are doubtful; see the notes after them.", "values": {"sites": {"Sc": {"Vzz_1e21_V_per_m2": 0.67, "asymmetry": 0.98, "isotope": "45Sc", "quadrupole_coupling_size_MHz": 3.57, "highest_NQR_line_MHz": 0.686}, "In1": {"Vzz_1e21_V_per_m2": 12.5, "asymmetry": 0.02, "isotope": "115In", "quadrupole_coupling_size_MHz": 233, "highest_NQR_line_MHz": 38.9}, "In2": {"Vzz_1e21_V_per_m2": -10.8, "asymmetry": 0.87, "isotope": "115In", "quadrupole_coupling_size_MHz": 201, "highest_NQR_line_MHz": 31.3}, "Al": {"Vzz_1e21_V_per_m2": -2.56, "asymmetry": 0.77, "Vzz_axis": "along a", "isotope": "27Al", "quadrupole_coupling_size_MHz": 9.09, "highest_NQR_line_MHz": 2.5}}}, "structure": {"cell": {"a": 4.365, "b": 13.301, "c": 4.416}, "sites": [["Sc", "4i", 0, 0.3467, 0], ["In", "2c", 0.5, 0, 0.5], ["In", "4j", 0, 0.172, 0.5], ["Al", "2a", 0, 0, 0]], "relaxed_in": "r²SCAN", "starting_structure": "a calculated one, made by putting other elements into a structure from the Materials Project or the Crystallography Open Database and relaxing it with the learned potential PET-OMat"}, "ground_state": {"method": "r²SCAN", "program": "dft", "energy_above_hull_meV_per_atom": 40, "magnetic_order": "none"}, "notes_on_the_results": {"notes": ["By Löwdin's projections, Al's p orbital along the axis of Vzz holds 0.81 electrons, and the two across it 0.65 each on average. These counts move charge from anions to cations, so they compare only between sites with like neighbours, and to about 0.03 electron. In our tests an imbalance of under 0.2 electron followed the gradient poorly.", "Where the asymmetry is near 1, Vzz's sign and axis say little."]}, "run_times": {"this_property": ["r²SCAN single point with electric field gradients, 2 runs (6 atoms): 10 s (1,536 k-points) and 17 s (3,300 k-points) on 16 vCPUs (AMD EPYC).", "r²SCAN single point (6 atoms, 672 k-points): 19 s on 4 vCPUs (AMD EPYC).", "Together these used 8.5 vCPU-minutes."]}}